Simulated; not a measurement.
{"formula": "Ca6Si2O", "space_group": "Fm-3m", "property": "band gap under pressure", "method": {"name": "r²SCAN, from cells of slightly less and more volume with the shape and atoms relaxed, at 0 K", "program": "dft", "known_error": "In our tests of r²SCAN on nine mostly stiff crystals without moments, the gap's dE/d ln V was on average 1.0 eV from the measured one and its dE/dP 7 meV per GPa, though a soft crystal's error per GPa can be many times that."}, "caution": "The crystal's structure or ground state is in some doubt; see the notes after the results.", "structure": {"cell": {"a": 9.538}, "sites": [["Ca", "24e", 0.2462, 0, 0], ["Si", "8c", 0.25, 0.25, 0.25], ["O", "4a", 0, 0, 0]], "relaxed_in": "r²SCAN", "starting_structure": "a calculated one from the Alexandria database"}, "values": {"gap_slope_with_pressure_meV_per_GPa": -23.5, "gap_slope_with_log_volume_eV": 1.12, "least_direct_gap_slope_with_log_volume_eV": 1.6, "hydrostatic_bulk_modulus_GPa": 47.6}, "ground_state": {"method": "r²SCAN", "program": "dft", "energy_above_hull_meV_per_atom": 89, "band_gap_eV": 0.46, "magnetic_order": "none"}, "notes_on_the_results": {"notes": ["With 2% less and more volume (steps of 0.02 in ln V), and the shape and atoms relaxed, the pressure changes by +0.99 and −0.91 GPa, which is a bulk modulus of 47.6 GPa.", "The r²SCAN gap changes by −23 meV when squeezed and by +21 meV when stretched, so dE/d ln V is 1.12 eV and dE/dP is −23.5 meV per GPa.", "The least direct gap changes by −33 meV when squeezed and by +31 meV when stretched, so its dE/d ln V is 1.60 eV and its dE/dP is −33.7 meV per GPa.", "The remaining notes are on the crystal's structure and ground state.", "Another structure of this formula, one from Alexandria in space group P2_1/c, lies 22 meV per atom below the crystal.", "In r²SCAN, a gap as narrow as this crystal's is often half the real one, or less."]}, "run_times": {"this_property": ["r²SCAN relaxation in a fixed cell, 3 runs (9 atoms, 6×6×6 k-mesh): from 9 s (1 step) to 12 s (3 steps) on 4 vCPUs (AMD EPYC), summing to 32 s.", "r²SCAN single point with band energies, 3 runs (9 atoms, 5×5×5 k-mesh, bands at 24 k-points): 8 to 10 s each on 4 vCPUs (AMD EPYC), summing to 27 s.", "Together these used 3.9 vCPU-minutes."]}}